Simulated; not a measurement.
{"material": "amorphous Si₆₄Al₂₈Sr₈ oxide", "family": "silicate, aluminate and oxynitride glasses", "design": {"Al": 28, "Mg": 0, "Sr": 8, "La": 0, "Y": 0, "Sc": 0, "Ta": 0, "Ti": 0, "nitrogen": 0}, "nominal_atomic_percent": {"Si": 23.02, "Al": 10.07, "Sr": 2.88, "O": 64.03}, "method": "A learned potential (a NEP fitted to r²SCAN) cooled 16 melts of about 400 atoms from 3840 K at 7 K/ps in LAMMPS. Anions were kept from pairing in the melts, and any percentage of N in the name is of the anions. The densities and neighbours are the potential's, at 300 K, over the 16 that stayed amorphous. The mean coordination counts the anions around a cation, which lie within 2.4 Å of Al, 2.1 Å of Si and 3.3 Å of Sr. The neighbours are counted in the same way. The rest are means over small cells, which the potential quenched faster. r²SCAN in the DFT code relaxed the atoms without spin, in a cell whose volume the potential had set, and HSE06 was run on the result. A gap lies between a cell's highest filled and lowest empty levels at Γ, so tail and defect states count. The formation energy is from the elements' crystals and O₂ and N₂ molecules, with no correction. The quench is many orders of magnitude faster than any real melt's, and the glass has no hydrogen or pores, so a deposited film may be denser or lighter. This composition may crystallise or unmix when it is really melted.", "check_against_measurements": {"summary": "This method's density was compared with 56 measurements on bulk silicate, aluminate and oxynitride glasses, of which 23 were new after the potential's last refit. It was 4% low on average and 11% low at worst, in the only glass with Ta, and a change between two glasses was off by 3.7% (root mean square). Only one glass had Ti, and every one with nitrogen also had Mg, Sr, Sc, Y or La. The number density is the same quantity over the known mean mass, so it has the same errors. No deposited film was compared, and nor was any gap, formation energy or coordination number.", "properties": {"density": {"bar": "met", "least_change_taken_as_resolved": "8%"}, "number density": {"bar": "met", "least_change_taken_as_resolved": "8%"}}}, "density_g_per_cm3": {"mean": 2.524, "standard_error": 0.011}, "atoms_per_nm3": {"mean": 69.246, "standard_error": 0.275}, "mean_coordination": {"mean": 4.287, "standard_error": 0.006}, "formation_energy_ev_per_atom": {"mean": -3.003, "standard_error": 0.003}, "r2scan_gap_ev": {"mean": 4.551, "standard_error": 0.122}, "hse06_gap_ev": {"mean": 5.648, "standard_error": 0.128}, "each_glass_density_g_per_cm3": [2.522, 2.498, 2.555, 2.502, 2.555, 2.553, 2.535, 2.445, 2.509, 2.568, 2.584, 2.597, 2.489, 2.517, 2.461, 2.49], "neighbours": {"Al": {"O": {"number": 4.102, "distance_angstrom": 1.782}}, "Si": {"O": {"number": 4.003, "distance_angstrom": 1.628}}, "Sr": {"O": {"number": 7.212, "distance_angstrom": 2.735}}}, "small_cells": {"asked": 6, "relaxed": 6, "with_hse06": 6, "whose_relaxation_ended_early": 0, "with_crystalline_order": 0}, "run_times": ["a learned potential's quench at 7 K/ps in LAMMPS, 4 melts to a run, 4 runs (398 to 400 atoms): 2,669 to 2,791 s each on 4 vCPUs (AMD EPYC, Intel Xeon).", "a learned potential's quench of 6 small cells in LAMMPS (78 atoms): 177 s on 4 vCPUs (AMD EPYC).", "r²SCAN relaxation, 6 runs (78 to 81 atoms): 20 to 40 s each on 16 vCPUs (AMD EPYC).", "r²SCAN single point, 6 runs (78 to 81 atoms): 6 to 11 s each on 16 vCPUs (AMD EPYC, Intel Xeon).", "HSE06 single point, 6 runs (78 to 81 atoms): 12 to 30 s each on 16 vCPUs (AMD EPYC, Intel Xeon)."]}